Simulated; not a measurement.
{"formula": "CeWO4Cl", "space_group": "P2_1/c", "property": "a calculation that gave no result", "of": "the f ion's valence, multiplet and levels, and the gap that they leave", "method": {"name": "the Hubbard-I limit, starting from the crystal as relaxed in r²SCAN+U (U = 1 eV on Ce and 3 eV on W)", "program": "Elk 10.2.4", "in_general": "All-electron PBEsol holds the f electrons in the core. Half an electron more or fewer gives the energy to gain or lose one. The free ion's multiplets are added, scaled to the lanthanides' measured spectra and ionisation energies (NIST). Mixing, crystal field and relaxation are left out. The loss energy is within 0.4 eV of EuO's and Ce₂O₃'s measured gaps, the gain energy 1 eV under Eu₂O₃'s (arXiv:1203.6771, cond-mat/0503667). Elk gives the crystal's levels, Quantum ESPRESSO 7.5 the free ion's level and orbital, and TRIQS its multiplets. Our own scripts integrate the orbital's repulsion, add these up and choose the valence."}, "notes": ["Its times may leave out other runs that it had begun."], "structure": {"cell": {"a": 19.69, "b": 5.961, "c": 7.734, "beta": 101.31}, "sites": [["Ce", "4e", 0.1049, 0.193, 0.1787], ["Ce", "4e", 0.3951, 0.6947, 0.574], ["W", "4e", 0.1776, 0.7486, 0.4875], ["W", "4e", 0.3225, 0.248, 0.8104], ["O", "4e", 0.1333, 0.0188, 0.4734], ["O", "4e", 0.1353, 0.0138, 0.91], ["O", "4e", 0.1701, 0.6854, 0.7148], ["O", "4e", 0.2321, 0.2482, 0.241], ["O", "4e", 0.2679, 0.7419, 0.0091], ["O", "4e", 0.3295, 0.1851, 0.0449], ["O", "4e", 0.3652, 0.5136, 0.2759], ["O", "4e", 0.3667, 0.5186, 0.8398], ["Cl", "4e", 0.0103, 0.734, 0.6311], ["Cl", "4e", 0.4896, 0.234, 0.1206]], "relaxed_in": "r²SCAN+U (U = 1 eV on Ce and 3 eV on W)", "starting_structure": "a measured one from the Crystallography Open Database"}, "notes_on_the_results": {"notes": ["It was stopped before it finished."]}, "run_times": {"this_calculation": ["Elk, PBEsol all-electron ground state with f electrons in the core (56 atoms): 6.3 h on 16 vCPUs (Intel Xeon).", "Elk, PBEsol all-electron ground state with f electrons in the core, unfinished, 2 runs (56 atoms): 95 min to 2.2 h each on 32 vCPUs.", "Together these used 222 vCPU-hours."]}}